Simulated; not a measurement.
{"series": "Ti through sheets with a six-atom hole (one ring)", "what_changes": "the sheet", "about": "These values are gathered from the members' own records, and the series may have further members that aren't given here. A pair of members is compared in the methods that have both. The methods disagree on it if two put it in opposite orders, each by more than any stated margin, and it's otherwise too close to tell if one is within that margin. Signs are counted likewise. A percentage is null where the mean size is within the margin. Agreement between methods doesn't show that they're right.", "quantities": [{"quantity": "the barrier for one neutral atom to pass through, from where it lands on the upper face (0 where it falls into the opening; a low one can hide a deep trap, as it leaves out the energy to get away), in eV", "methods_and_checks": ["Plane-wave PAW DFT in our DFT code, on a neutral, free-standing sheet. r²SCAN+rVV10 (in TaS₂ and NbS₂, rev-vdW-DF2) relaxed the minima and paths, which the learned potential PET-MAD-S 1.6 proposed, and the other functionals are single points at its structures. The barriers are unchecked, as we found no measured one for a metal's passage through a known opening. Against related measurements, mostly on supported sheets or bulk crystals, r²SCAN+rVV10 missed two of our marks. Taking a top under the free atom's energy plus 0.3 eV as passable, it gave 4 of 5 reported outcomes (3 of them inferred with DFT's help), but not the only one that was blocked, Au at bilayer silica. For K on graphene it gave a binding 46% (0.46 eV) stronger, and a height just over 7% lower, than those on graphite, against marks of 25% and 7%. It met our marks on 6 bond lengths in graphene's holes (1.2% off on average; 4 are EXAFS fits of N-doped carbon powders) and on adatoms' sites and magnetism (5 of 6 right, but not Co's site). The search can miss a lower path or minimum. A second one, with other random starts and twice the effort, moved 5 of 58 random cases' barriers by over 0.1 eV: one down by 0.4 eV (53%), and four up by 8 to 14%. Another learned potential led DFT to a barrier over 0.1 eV lower in 2 of 27 (by 4 to 5%), and to such a deeper minimum in 1 of 28 (by 7% of its binding). Cells about twice as large moved 10 barriers by 0.05 eV on average (1.5% of their mean, but 45% of the smallest), and their binding energies by up to 7%, though the cases that depend most on the k-mesh weren't among them. In 4 cases VASP, on the same structures, differed by up to 0.02 eV in the barrier (at most 8%) and up to 0.13 eV in the binding energy (29% of that one)."], "members": [{"member": "graphene", "note": "From above the atom relaxes as far as it does from below, so no barrier was found on the way in. What holds it back is the depth of its minimum. In r²SCAN+rVV10 the opening holds the atom 6.5 eV more tightly than the perfect sheet does, so getting away costs more than passing.", "r²SCAN+rVV10": 0.0}, {"member": "monolayer h-BN", "note": "From above the atom relaxes as far as it does from below, so no barrier was found on the way in. What holds it back is the depth of its minimum. In r²SCAN+rVV10 the opening holds the atom 5.8 eV more tightly than the perfect sheet does, so getting away costs more than passing.", "r²SCAN+rVV10": 0.0}]}, {"quantity": "the atom's binding energy in the deepest minimum that was found at the opening with the sheet's atoms in their places, from the free atom (positive where it binds), in eV", "methods_and_checks": ["Plane-wave PAW DFT in our DFT code, on a neutral, free-standing sheet. r²SCAN+rVV10 (in TaS₂ and NbS₂, rev-vdW-DF2) relaxed the minima and paths, which the learned potential PET-MAD-S 1.6 proposed, and the other functionals are single points at its structures. The barriers are unchecked, as we found no measured one for a metal's passage through a known opening. Against related measurements, mostly on supported sheets or bulk crystals, r²SCAN+rVV10 missed two of our marks. Taking a top under the free atom's energy plus 0.3 eV as passable, it gave 4 of 5 reported outcomes (3 of them inferred with DFT's help), but not the only one that was blocked, Au at bilayer silica. For K on graphene it gave a binding 46% (0.46 eV) stronger, and a height just over 7% lower, than those on graphite, against marks of 25% and 7%. It met our marks on 6 bond lengths in graphene's holes (1.2% off on average; 4 are EXAFS fits of N-doped carbon powders) and on adatoms' sites and magnetism (5 of 6 right, but not Co's site). The search can miss a lower path or minimum. A second one, with other random starts and twice the effort, moved 5 of 58 random cases' barriers by over 0.1 eV: one down by 0.4 eV (53%), and four up by 8 to 14%. Another learned potential led DFT to a barrier over 0.1 eV lower in 2 of 27 (by 4 to 5%), and to such a deeper minimum in 1 of 28 (by 7% of its binding). Cells about twice as large moved 10 barriers by 0.05 eV on average (1.5% of their mean, but 45% of the smallest), and their binding energies by up to 7%, though the cases that depend most on the k-mesh weren't among them. In 4 cases VASP, on the same structures, differed by up to 0.02 eV in the barrier (at most 8%) and up to 0.13 eV in the binding energy (29% of that one)."], "members": [{"member": "graphene", "r²SCAN+rVV10": 8.03, "HSE06+rVV10": 8.17, "rev-vdW-DF2": 9.16, "RPBE": 8.56}, {"member": "monolayer h-BN", "r²SCAN+rVV10": 6.62, "HSE06+rVV10": 6.48, "rev-vdW-DF2": 6.86, "RPBE": 6.42}], "agreement": {"margin": 0.1, "all methods": {"on_each_member's_sign": {"agree": 2, "disagree": 0}, "on_each_pair's_order": {"agree": 1, "disagree": 0}}, "HSE06+rVV10 against r²SCAN+rVV10": {"on_each_member's_sign": {"agree": 2, "disagree": 0}, "on_each_pair's_order": {"agree": 1, "disagree": 0}, "mean_difference": 0.0, "mean_absolute_difference_as_percent_of_the_mean_size": 1.9, "mean_absolute_difference_in_changes_between_members_as_percent_of_their_mean_size": 19.9}, "rev-vdW-DF2 against r²SCAN+rVV10": {"on_each_member's_sign": {"agree": 2, "disagree": 0}, "on_each_pair's_order": {"agree": 1, "disagree": 0}, "mean_difference": 0.685, "mean_absolute_difference_as_percent_of_the_mean_size": 9.4, "mean_absolute_difference_in_changes_between_members_as_percent_of_their_mean_size": 63.1}, "RPBE against r²SCAN+rVV10": {"on_each_member's_sign": {"agree": 2, "disagree": 0}, "on_each_pair's_order": {"agree": 1, "disagree": 0}, "mean_difference": 0.165, "mean_absolute_difference_as_percent_of_the_mean_size": 5.0, "mean_absolute_difference_in_changes_between_members_as_percent_of_their_mean_size": 51.8}}}]}